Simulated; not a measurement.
{"formula": "Ba2IrO4", "space_group": "I4/mmm", "property": "shifts of the vibrations at Γ with pressure", "method": {"name": "harmonic modes at Γ, from force constants by displacements in r²SCAN, in cells with 2% less and more volume, with the shape and atoms relaxed, in the same magnetic order", "program": "The DFT code, with our own scripts for the modes and their slopes", "known_error": "In our only test on a metal, Sb, the slope was nearly twice the measured one, while in 14 insulators without moments, half of 62 measured slopes, all under 10 cm⁻¹ per GPa, were met within 0.4."}, "notes": ["A Grüneisen parameter is −d ln ν/d ln V, and a slope is that times the frequency over the bulk modulus, both at zero pressure and 0 K.", "In our tests, two codes' Grüneisen parameters differed by up to 0.15 for lines above 170 cm⁻¹, and mostly by up to 0.4 for those from 90 to 150, and none under 90 was compared. For a line near 90 cm⁻¹ that pressure softens fast, they were −5.9 and −4.4.", "The k-points can move a metal's low modes far: in our tests a denser mesh raised one by half in one metal, and made a large imaginary one real in another.", "Wavevectors q are in the reciprocal axes of the conventional cell.", "The values leave out spin–orbit coupling.", "The remaining notes are on the crystal's structure and ground state.", "Without a U, r²SCAN can turn an insulating oxide or halide with moments into a metal.", "The magnetic orders were compared without spin–orbit coupling, which is strong on Ir, and can change which is lowest.", "r²SCAN can give a metal moments that are too large, or that the real one lacks, and can choose the wrong order."], "caution": "Some of these results are doubtful; see the notes after them.", "values": {"highest_mode_slope_cm-1_per_GPa": 12.0, "highest_mode_gruneisen_parameter": 2.71, "least_gruneisen_parameter_of_modes_from_50_cm-1": 0.44, "modes": [{"frequency_cm-1": 95, "symmetry": "Eg", "allowed_in": "Raman", "gruneisen_parameter": 1.8, "slope_cm-1_per_GPa": 1.4, "kinetic_energy_and_motion": "Ba 99%"}, {"frequency_cm-1": 108, "symmetry": "Eu", "allowed_in": "infrared", "gruneisen_parameter": 1.8, "slope_cm-1_per_GPa": 1.5, "kinetic_energy_and_motion": "Ir 48%, Ba 42%"}, {"frequency_cm-1": 139, "symmetry": "A2u", "allowed_in": "infrared", "gruneisen_parameter": 2.8, "slope_cm-1_per_GPa": 3.1, "kinetic_energy_and_motion": "Ir 47%, Ba 47%"}, {"frequency_cm-1": 154, "symmetry": "A1g", "allowed_in": "Raman", "gruneisen_parameter": 2.2, "slope_cm-1_per_GPa": 2.8, "kinetic_energy_and_motion": "Ba 100%"}, {"frequency_cm-1": 187, "symmetry": "Eu", "allowed_in": "infrared", "gruneisen_parameter": 3.88, "slope_cm-1_per_GPa": 5.8, "kinetic_energy_and_motion": "O 94%"}, {"frequency_cm-1": 197, "symmetry": "B2u", "allowed_in": "neither Raman nor infrared", "gruneisen_parameter": 0.98, "slope_cm-1_per_GPa": 1.6, "kinetic_energy_and_motion": "O 100%"}, {"frequency_cm-1": 236, "symmetry": "Eg", "allowed_in": "Raman", "gruneisen_parameter": 1.28, "slope_cm-1_per_GPa": 2.4, "kinetic_energy_and_motion": "O 99%"}, {"frequency_cm-1": 256, "symmetry": "A2u", "allowed_in": "infrared", "gruneisen_parameter": 0.44, "slope_cm-1_per_GPa": 0.9, "kinetic_energy_and_motion": "O 91%"}, {"frequency_cm-1": 302, "symmetry": "Eu", "allowed_in": "infrared", "gruneisen_parameter": 1.09, "slope_cm-1_per_GPa": 2.6, "kinetic_energy_and_motion": "O 90%"}, {"frequency_cm-1": 425, "symmetry": "A2u", "allowed_in": "infrared", "gruneisen_parameter": 2.03, "slope_cm-1_per_GPa": 6.9, "kinetic_energy_and_motion": "O 91%; stretches Ir–O"}, {"frequency_cm-1": 517, "symmetry": "A1g", "allowed_in": "Raman", "gruneisen_parameter": 1.31, "slope_cm-1_per_GPa": 5.5, "kinetic_energy_and_motion": "O 100%; stretches Ir–O"}, {"frequency_cm-1": 548, "symmetry": "Eu", "allowed_in": "infrared", "gruneisen_parameter": 2.71, "slope_cm-1_per_GPa": 12.0, "kinetic_energy_and_motion": "O 94%; stretches Ir–O"}], "bulk_modulus_GPa": 124, "percent_change_of_axes_for_1_percent_of_volume": {"a": 0.28, "c": 0.44}}, "structure": {"cell": {"a": 4.011, "c": 13.372}, "sites": [["Ba", "4e", 0, 0, 0.3546], ["Ir", "2a", 0, 0, 0], ["O", "4c", 0, 0.5, 0], ["O", "4e", 0, 0, 0.1544]], "relaxed_in": "r²SCAN", "starting_structure": "a calculated one from the Materials Project"}, "ground_state": {"method": "r²SCAN", "program": "dft", "energy_above_hull_meV_per_atom": 14, "magnetic_order": "ferromagnetic", "kind_of_order_is_decided_in_this_method": false}, "notes_on_the_results": {"notes": ["If it's really a metal, free electrons largely hide the infrared lines.", "Its harmonic spectrum, by frozen waves, has a mode of 103i cm⁻¹ at q = (1/2, 1/2, 0), so the crystal may distort at 0 K, and all of this is for the undistorted structure. r²SCAN can invent an imaginary mode in a magnetic metal: in our test it gave a stable ferromagnet (hcp Co) a large one, in two programs.", "The remaining notes are on the crystal's structure and ground state.", "The magnetic order is undecided, since the lowest states are too close to rank with confidence.", "Spin–orbit coupling takes the ground state's largest spin moment from 0.41 to 0.21 μB."]}, "run_times": {"this_property": ["r²SCAN relaxation in a fixed cell, 5 runs (7 atoms, 800 k-points, spin-polarised): from 8 s (1 step) to 16 s (4 steps) on 16 vCPUs, summing to 61 s.", "r²SCAN finite-difference Γ-point phonons with their ground state, 3 runs (7 atoms, 800 k-points, spin-polarised): 3.0 to 3.9 min each on 16 vCPUs, summing to 10 min.", "Together these used 3.1 vCPU-hours."]}}